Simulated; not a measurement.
{"formula": "Zn2TaN3", "space_group": "Cmc2_1", "property": "electric field gradients and quadrupole couplings", "method": {"name": "r²SCAN", "program": "dft", "known_error": "In our tests on 74 crystals, 83 quadrupole couplings of various elements lay typically 10% from the measured ones, and within 25% four times in five, though small ones can be far off."}, "notes": ["The gradients are for atoms at rest. Vzz is the tensor's principal value of largest size. A coupling is the size of eQVzz/h, for the isotope's tabulated quadrupole moment Q (Stone, IAEA, INDC(NDS)-0833, 2021). A site's number counts its element's sites in the structure's order.", "Spin–orbit coupling is left out, which can move the gradients at and beside Ta. In our tests it moved some heavy elements' by next to nothing, and Bi's in Bi₂Se₃ by over half.", "The remaining notes are on the crystal's structure and ground state.", "The gap in r²SCAN is typically 20 to 30% too narrow, by our tests."], "caution": "Some of these results are doubtful; see the notes after them.", "values": {"sites": {"Zn": {"Vzz_1e21_V_per_m2": 4.29, "asymmetry": 0.23, "isotope": "67Zn", "quadrupole_coupling_size_MHz": 12.6, "highest_NQR_line_MHz": 3.75}, "Ta": {"Vzz_1e21_V_per_m2": -6.84, "asymmetry": 0.9, "isotope": "181Ta", "quadrupole_coupling_size_MHz": 524, "highest_NQR_line_MHz": 103}, "N1": {"Vzz_1e21_V_per_m2": -1.73, "asymmetry": 0.01, "Vzz_axis": "at 33° to its shortest bond (to Ta)", "isotope": "14N", "quadrupole_coupling_size_MHz": 0.854, "highest_NQR_line_MHz": 0.643}, "N2": {"Vzz_1e21_V_per_m2": -2.65, "asymmetry": 0.15, "Vzz_axis": "towards a neighbouring Ta", "isotope": "14N", "quadrupole_coupling_size_MHz": 1.31, "highest_NQR_line_MHz": 1.03}}}, "structure": {"cell": {"a": 9.797, "b": 5.733, "c": 5.377}, "sites": [["Zn", "8b", 0.172, 0.1617, 0], ["Ta", "4a", 0, 0.3299, 0.4903], ["N", "4a", 0, 0.3462, 0.8588], ["N", "8b", 0.1596, 0.1699, 0.3776]], "relaxed_in": "r²SCAN", "starting_structure": "a calculated one from the Materials Project"}, "ground_state": {"method": "r²SCAN", "program": "dft", "energy_above_hull_meV_per_atom": 0, "magnetic_order": "none"}, "notes_on_the_results": {"notes": ["By Löwdin's projections, N1's p orbital along the axis of Vzz holds 1.46 electrons, and the two across it 1.50 each on average; N2's p orbital along the axis of Vzz holds 1.52 electrons, and the two across it 1.53 each on average. These counts move charge from anions to cations, so they compare only between sites with like neighbours, and to about 0.03 electron. So small an imbalance says little about the gradient.", "Where the asymmetry is near 1, Vzz's sign and axis say little."]}, "run_times": {"this_property": ["r²SCAN single point with electric field gradients (12 atoms, 256 k-points): 27 s on 4 vCPUs (Intel Xeon).", "r²SCAN single point (12 atoms, 256 k-points): 19 s on 4 vCPUs (AMD EPYC).", "Together these used 3.1 vCPU-minutes."]}}